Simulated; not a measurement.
{"formula": "Er2Ru3Ge5", "space_group": "Ibam", "property": "electric field gradients and quadrupole couplings", "method": {"name": "r²SCAN", "program": "our DFT code", "known_error": "In our tests on 74 crystals, 83 quadrupole couplings of various elements lay typically 10% from the measured ones, and within 25% four times in five, though small ones can be far off."}, "notes": ["The gradients are for atoms at rest. Vzz is the tensor's principal value of largest size. A coupling is the size of eQVzz/h, for the isotope's tabulated quadrupole moment Q (Stone, IAEA, INDC(NDS)-0833, 2021). A site's number counts its element's sites in the structure's order.", "In our tests on five metals of lanthanides with 4f in the core, each relaxed in both codes, our DFT code's and VASP's gradients at atoms other than the lanthanide and Pt differed by up to a quarter, and small ones and their asymmetries by more.", "Any hyperfine field from the 4f moments of Er is left out.", "The remaining notes are on the crystal's structure and ground state.", "Er is calculated as trivalent, with its 4f electrons held in the core, so their moment and levels are left out. Its PAW file is pslibrary's, regenerated with an added f projector that was set by agreement with VASP."], "caution": "Some of these results are doubtful; see the notes after them.", "values": {"sites": {"Er": {"Vzz_1e21_V_per_m2": null}, "Ru1": {"Vzz_1e21_V_per_m2": 6.37, "asymmetry": 0.9, "isotope": "101Ru", "quadrupole_coupling_size_MHz": 70.9, "highest_NQR_line_MHz": 19.1}, "Ru2": {"Vzz_1e21_V_per_m2": -4.81, "asymmetry": 0.56, "isotope": "101Ru", "quadrupole_coupling_size_MHz": 53.5, "highest_NQR_line_MHz": 15.2}, "Ge1": {"Vzz_1e21_V_per_m2": -16.1, "asymmetry": 0.27, "Vzz_axis": "along b", "isotope": "73Ge", "quadrupole_coupling_size_MHz": 76.4, "highest_NQR_line_MHz": 12.7}, "Ge2": {"Vzz_1e21_V_per_m2": 11.0, "asymmetry": 0.77, "Vzz_axis": "at 71° to its shortest bond (to Ru)", "isotope": "73Ge", "quadrupole_coupling_size_MHz": 52.0, "highest_NQR_line_MHz": 8.23}, "Ge3": {"Vzz_1e21_V_per_m2": -14.6, "asymmetry": 0.57, "Vzz_axis": "at 16° to its shortest bond (to Ru)", "isotope": "73Ge", "quadrupole_coupling_size_MHz": 69.1, "highest_NQR_line_MHz": 11.2}}}, "structure": {"cell": {"a": 9.764, "b": 12.407, "c": 5.707}, "sites": [["Er", "8j", 0.2308, 0.3596, 0], ["Ru", "4a", 0, 0, 0.25], ["Ru", "8j", 0.0915, 0.6478, 0], ["Ge", "4b", 0.5, 0, 0.25], ["Ge", "8g", 0, 0.2068, 0.25], ["Ge", "8j", 0.1758, 0.0877, 0]], "relaxed_in": "r²SCAN", "starting_structure": "a calculated one from the Materials Project"}, "ground_state": {"method": "r²SCAN", "program": "our DFT code", "energy_above_hull_meV_per_atom": 0, "magnetic_order_without_4f_moments": "none"}, "notes_on_the_results": {"notes": ["In 10²¹ V/m², Vzz comes out as +8.23 (asymmetry 0.20) at Er. That isn't given as a value, since the 4f electrons are frozen as a round shell, which leaves out their own gradient.", "By Löwdin's projections, Ge1's p orbital along the axis of Vzz holds 1.09 electrons, and the two across it 0.85 each on average; Ge2's p orbital along the axis of Vzz holds 0.81 electrons, and the two across it 0.99 each on average; Ge3's p orbital along the axis of Vzz holds 1.06 electrons, and the two across it 0.88 each on average. These counts move charge from anions to cations, so they compare only between sites with like neighbours, and to about 0.03 electron. In our tests such counts followed large changes of a gradient, but not always those of about 10%.", "At Ru1 and Ru2, a coarser mesh of k-points may change the gradient by up to a quarter, or by 0.04 × 10²¹ V/m² where it is small.", "Where the asymmetry is near 1, Vzz's sign and axis say little.", "The remaining notes are on the crystal's structure and ground state.", "Learned potentials relaxed some other structures of this formula and put them higher, and DFT didn't calculate them, so one may still be lower."]}, "run_times": {"this_property": ["Our DFT code, r²SCAN single point with electric field gradients, 2 runs (20 atoms): 26 s (288 k-points) and 40 s (576 k-points) on 16 vCPUs (AMD EPYC).", "Our DFT code, r²SCAN single point (20 atoms, 288 k-points): 35 s on 16 vCPUs (AMD EPYC).", "Together these used 27 vCPU-minutes."]}}